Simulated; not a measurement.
{"fragment": "star-C4", "formula": "C4", "abbreviations": {"star-C4": "three bare carbon atoms around a fourth, C4"}, "face": "tetragonal MoSi₂(112)", "about": "Part of a survey of atoms and small clusters of C, B, Si and P, some with N or O, which a precursor or co-reactant might leave in the thermal atomic layer deposition of MoSi2 on itself. The slab was cut from the crystal at rev-vdW-DF2's lattice (a = 3.215, c = 7.867 Å), and is 8.3 Å thick, with its lowest 57% of atoms held and Si outermost. In rev-vdW-DF2 it had the lowest surface energy of 19 endings of 9 low-index faces that aren't polar, each in its smallest cell, at chemical potentials midway between those of the film's equilibria with its two neighbouring solids. In rev-vdW-DF2's tests of this slab with Cl, CO and an adatom, a finer k-mesh than the energies' moved an energy of adsorption by up to 0.02 eV (1.8%), a wider cell (where the site was the same) by 0.03 eV (2.3%), and more held layers by 0.09 eV (7.4%), where the percentages are of those energies' mean size. Its outer atoms shift off their symmetric places, in patterns that lie within 0.02 eV a cell of one another. The film is taken to be this form of the crystal, though it may grow in another, or be amorphous.", "method": "Plane-wave PAW DFT. rev-vdW-DF2 made the structures and vibrations, from starts that learned potentials proposed, and r²SCAN+rVV10, optB88-vdW and RPBE are single points on those structures. optB88-vdW is close kin to rev-vdW-DF2, so their agreement shows little, and RPBE has no dispersion, so it binds large fragments too weakly. A star marks what is adsorbed. Each fragment is alone in its cell on a clean face, where a film that grows is crowded and rough. Energies are electronic, with no zero-point energy unless they say so. The slab is Mo24Si60, with its lowest 48 atoms held, in a cell of 1.24 nm² by 22.5 Å, with a dipole correction. Its k-mesh is 2×2 shifted for structures and 3×3 for energies, which are extrapolated from a Gaussian smearing of 0.2 eV. Each energy had a search for lower electronic states. rev-vdW-DF2's also tested for a magnet, and the other methods have spin only where it found one. Free molecules and solids were relaxed in rev-vdW-DF2 too, in cells and meshes of their own, and each method has one cutoff for them and the slab. Atoms count as bonded within 1.22 times the sum of their covalent radii plus 0.1 Å, and hollows of different stacking aren't told apart. Wavenumbers are with the slab held still, so by the reduced mass the stretch of a bond to one of its atoms is too low, by up to about half where that atom is much the lighter.", "search": "The learned potential PET-MAD relaxed 112 starts, which were made by docking it at random sites. It then tried 64 changes to the lowest. Another learned potential relaxed 144 more starts. DFT relaxed 3 of the proposed structures.", "known_errors": ["Against 9 binding energies of H, O and small molecules on Ru, Rh and Ir, derived from measurements, the mean absolute error was 0.33 eV (29% of the mean size) in rev-vdW-DF2, 0.49 (43%) in r²SCAN+rVV10, 0.33 (29%) in optB88-vdW and 0.29 (25%) in RPBE. In rev-vdW-DF2, all of them were too strong. RPBE's error is mostly that of NH₃ and two alkanes, which it binds too weakly or not at all. In rev-vdW-DF2, 7 differences between them of over 0.2 eV (0.61 on average) were 25% off, and 100% had the right sign. So rev-vdW-DF2 missed our pass mark (0.2 eV and 25%, with differences under 50% off and 85% right in sign). Trends between faces are barely tested. No measured case had a halogen, a precursor or a large ligand, or was on Mo or a compound.", "No measured case had B, Si, P, a bare cluster or a C–C scission, and the error in an energy of formation grows with each atom.", "A random 75 early fragments were searched again, about three times as hard and from another seed. In rev-vdW-DF2 that found a state over 0.1 eV lower (3% of a mean formation energy) in 6 of them, by at most 0.8 eV. The larger ones among them had had about 50 to 65 starts on PET-MAD, where later ones have 112."], "first_starts_that_became_something_else_on_PET-MAD": {"CCCC*": 23, "cyclo[C(C)CC]*": 19, "[C]1[C]2[C][C]12*": 4, "CCC* + C*": 1}, "formation_energy_eV": {"reaction": "4 CH4(g) → star-C4* + 8 H2(g)", "rev-vdW-DF2": 7.68, "r²SCAN+rVV10": 8.51, "optB88-vdW": 7.64, "RPBE": 9.01, "range": "1.37 eV, 17% of their mean size (0.87 eV without RPBE)", "signs": "agree"}, "formation_energy_per_atom_eV": {"rev-vdW-DF2": 1.92, "r²SCAN+rVV10": 2.13, "optB88-vdW": 1.91, "RPBE": 2.25}, "in_rev-vdW-DF2": {"bonded": "C to 1 Mo and 2 Si (×3); C to 1 Mo and 1 Si", "bonds_to_the_slab_Å": {"C1–Si(s)": [1.86, 1.89], "C1–Mo(s)": [2.32], "C2–Mo(s)": [2.14], "C2–Si(s)": [2.4], "C3–Si(s)": [1.89, 1.96], "C3–Mo(s)": [2.28], "C4–Si(s)": [1.91, 1.93], "C4–Mo(s)": [2.29]}, "own_bonds_Å": {"C1–C2": 1.43, "C2–C3": 1.5, "C2–C4": 1.5}, "bader_charge_e": -4.43, "bader_charges_e": {"C1": -1.48, "C2": -0.09, "C3": -1.48, "C4": -1.38}, "work_function_eV": {"clean": 4.58, "with_it": 4.63}, "d_band_centre_of_the_bonded_atoms_when_clean_eV": -0.28, "largest_move_of_a_slab_atom_Å": 0.91, "wavenumbers_cm-1": "409 427 464 483 499 623 733 785 803 941 1009 1248", "poses_and_their_eV_above_it_on_the_structures_mesh": [["C to 1 Mo and 2 Si (×3); C to 1 Mo and 1 Si", 0.0], ["C to 1 Mo and 1 Si; C to 1 Mo; C to 1 Mo and 2 Si (×2)", 0.11], ["C to 1 Mo and 2 Si (×3); C to 1 Mo and 1 Si", 0.23]], "structure_Å": "C1 0.00 0.00 0.57; C2 -0.71 -1.21 0.87; C3 -1.99 -1.51 0.14; C4 0.02 -2.51 0.90; Mo(s) -0.12 -1.54 -1.16; Si(s) -0.94 1.27 -0.41; Si(s) 1.84 -0.13 0.19; Si(s) -1.53 -3.34 0.14; Si(s) -2.54 -0.64 -1.52; Si(s) 1.83 -2.56 0.26"}, "notes_on_the_results": {"doubts": ["It moves an atom of the slab by 0.91 Å, so it doesn't simply lie on the face as that was cut."]}, "run_times": ["a search for a fragment's poses with the learned potential PET-MAD (88 atoms): 608 s on 16 vCPUs (AMD EPYC).", "relaxations with a learned potential, and not DFT (88 atoms): 20 s on one shared H100.", "rev-vdW-DF2 relaxation of a slab, 4 runs (84 to 88 atoms): 23 to 94 s each on 16 vCPUs (AMD EPYC, Intel Xeon).", "rev-vdW-DF2 single point on a slab, with a search for lower electronic states, 3 runs (84 to 88 atoms): 14 to 257 s each on 16 vCPUs (AMD EPYC).", "r²SCAN+rVV10 single point on a slab, with a search for lower electronic states, 2 runs (84 to 88 atoms): 67 to 185 s each on 16 vCPUs (AMD EPYC, Intel Xeon).", "optB88-vdW single point on a slab, with a search for lower electronic states, 2 runs (84 to 88 atoms): 36 to 84 s each on 16 vCPUs (AMD EPYC, Intel Xeon).", "RPBE single point on a slab, with a search for lower electronic states, 2 runs (84 to 88 atoms): 15 to 76 s each on 16 vCPUs (AMD EPYC, Intel Xeon).", "rev-vdW-DF2 force constants of an adsorbate by finite differences in the DFT code (88 atoms): 432 s on 16 vCPUs (Intel Xeon)."]}